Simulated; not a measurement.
{"formula": "Sc2GeTe4", "space_group": "C2/m", "property": "lattice thermal conductivity", "of": {"temperature_K": 300}, "method": {"name": "the phonons' Boltzmann equation with three-phonon, four-phonon and isotope scattering, and wave-like tunnelling between branches, on forces from r²SCAN+rVV10", "program": "The DFT code, phono3py 4.13 and FourPhonon 1.3, with our own scripts for the force constants", "known_error": "In our test of r²SCAN near 300 K on 7 crystals with such strongly damped phonons, it was typically a factor of 1.4 from the measured value, and mostly too low."}, "notes": ["The crystal is taken as perfectly ordered, and any mixing of its elements on one kind of site, as in a solid solution, would usually lower the conductivity, and greatly if their masses differ widely.", "The conductivity is a mean over directions, for the perfect lattice as it is at 0 K, whether or not that survives to this temperature.", "The force constants were fitted to the forces in 206 randomly displaced supercells, with Born charges found by perturbation theory with r²SCAN.", "The strongest bonds set the cubic forces' share, which says little of a loosely held atom.", "The carriers' medians are weighted by the heat that each mode carries, and that of the free path needn't be the product of the other two. These medians follow whichever modes still carry the heat, so more scattering can raise them.", "Branches are counted from the lowest at each wavevector.", "The phonons' mesh has 1,530 wavevectors, and a listed mode's share of the heat is that of all its equivalent wavevectors together. The modes nearest Γ also stand for the longer waves that the mesh misses, so their shares, and those of the lowest frequencies, depend on the mesh.", "Tunnelling between branches is in the conductivity, and is left out of the shares of the heat and of the medians.", "The grains' walls are taken to scatter every phonon. The values by axis within one grain have the bulk crystal's tunnelling.", "An element's sites are numbered in the order in which the structure lists them.", "Wavevectors q are in the reciprocal axes of the conventional cell.", "The values leave out spin–orbit coupling.", "The remaining notes are on the crystal's structure and ground state.", "With spin–orbit coupling a gap in r²SCAN+rVV10 is usually too narrow, so it needn't be nearer the real one than the gap without."], "caution": "Some of these results are doubtful; see the notes after them.", "values": {"conductivity_W_per_m_K": 1.2, "conductivity_by_axis_W_per_m_K": {"a": 1.1, "b": 1.4, "c": 1.1}, "isotopically_pure_conductivity_W_per_m_K": 1.2, "conductivity_in_100_nm_grains_W_per_m_K": 0.97, "conductivity_by_axis_within_one_100_nm_grain_W_per_m_K": {"a": 0.88, "b": 1.2, "c": 0.87}, "frequency_below_which_heat_is_carried_in_100_nm_grains_cm-1": {"50%": 44, "90%": 177}, "percent_of_heat_by_the_lowest_three_branches_in_100_nm_grains": 63, "lattice_thermal_diffusivity_mm2_per_s": 0.86, "isochoric_heat_capacity_MJ_per_m3_K": 1.36, "heat_carriers": {"median_free_path_nm": 11, "median_speed_km_per_s": 1.8, "median_lifetime_ps": 6.3, "percent_of_heat_capacity_that_carries_half_the_heat": 1.5}, "frequency_below_which_heat_is_carried_cm-1": {"50%": 38, "90%": 113}, "percent_of_heat_by_frequency_cm-1": {"0 to 25": 31, "25 to 50": 33, "50 to 75": 14, "75 to 100": 9, "100 to 125": 4, "125 to 150": 1, "150 to 175": 0, "175 to 200": 3, "200 to 225": 3, "over 225": 3}, "percent_of_heat_by_branch": {"1": 25, "2": 24, "3": 22, "4": 3, "5": 3, "6": 2, "7 to 21": 21}, "modes_that_carry_the_most_heat": [{"branch": 1, "at": "q = (0, 1/17, 0)", "equivalent_wavevectors": 2, "frequency_cm-1": 9, "speed_km_per_s": 1.9, "lifetime_ps": 94, "percent_of_heat": 1.6}, {"branch": 3, "at": "q = (0, 1/17, 0)", "equivalent_wavevectors": 2, "frequency_cm-1": 18, "speed_km_per_s": 3.7, "lifetime_ps": 26, "percent_of_heat": 1.6}, {"branch": 2, "at": "q = (1/5, 0, −1/9)", "equivalent_wavevectors": 2, "frequency_cm-1": 12, "speed_km_per_s": 2.0, "lifetime_ps": 72, "percent_of_heat": 1.5}, {"branch": 3, "at": "q = (0, 0, 1/9)", "equivalent_wavevectors": 2, "frequency_cm-1": 21, "speed_km_per_s": 3.6, "lifetime_ps": 22, "percent_of_heat": 1.4}, {"branch": 1, "at": "q = (1/5, 0, −1/9)", "equivalent_wavevectors": 2, "frequency_cm-1": 11, "speed_km_per_s": 1.8, "lifetime_ps": 80, "percent_of_heat": 1.4}, {"branch": 1, "at": "q = (1/5, 1/17, 0)", "equivalent_wavevectors": 4, "frequency_cm-1": 14, "speed_km_per_s": 2.0, "lifetime_ps": 42, "percent_of_heat": 1.3}, {"branch": 3, "at": "q = (0, 1/17, 1/9)", "equivalent_wavevectors": 4, "frequency_cm-1": 27, "speed_km_per_s": 3.5, "lifetime_ps": 13, "percent_of_heat": 1.2}, {"branch": 1, "at": "q = (0, 1/17, 1/9)", "equivalent_wavevectors": 4, "frequency_cm-1": 15, "speed_km_per_s": 2.0, "lifetime_ps": 36, "percent_of_heat": 1.2}], "heat_capacity_weighted_anharmonic_linewidth_percent_of_frequency": 4.2, "cubic_forces_at_classical_thermal_displacements_percent_of_harmonic": 22, "four_phonon_percent_of_heat_carrying_phonons_scattering": 13, "tunnelling_percent_of_conductivity": 14}, "structure": {"cell": {"a": 15.418, "b": 4.139, "c": 7.21, "beta": 116.27}, "sites": [["Sc", "4i", 0.2596, 0, 0.2782], ["Ge", "2a", 0, 0, 0], ["Te", "4i", 0.1211, 0, 0.4554], ["Te", "4i", 0.3653, 0, 0.0242]], "relaxed_in": "r²SCAN+rVV10", "starting_structure": "a calculated one from the Alexandria database"}, "ground_state": {"method": "r²SCAN+rVV10", "program": "dft", "energy_above_hull_meV_per_atom": 52, "magnetic_order": "none"}, "notes_on_the_results": {"notes": ["The conductivity would be 15% higher without four-phonon scattering, and unchanged in the relaxation-time approximation.", "Our own correction for the longest sound waves, which phono3py's mesh samples poorly, gives 9% of the conductivity.", "Tunnelling isn't calculated again for the mean values without four-phonon scattering, with one isotope of each element and in grains, but is held at 0.17 W/(m K).", "By the fitted force constants, the lowest optical mode at Γ is 59 cm⁻¹, moving the atoms mostly along b, with 84% of its kinetic energy on Ge and 12% on Te (12% on Te1); and the lowest mode of the waves that double the cell, at q = (1, 0, 1/2), is 27 cm⁻¹, moving the atoms mostly along b, with 57% of its kinetic energy on Te (34% on Te1 and 23% on Te2), 30% on Ge and 13% on Sc. Under 40 cm⁻¹ the fit can be off by tens of cm⁻¹, and can hide a weak instability.", "At 300 K its phonons are strongly damped. Heat then also shifts their frequencies, which is left out, and can change the value by a third or more.", "A separate calculation of its harmonic spectrum, by frozen waves, found no imaginary mode at its own wavevectors.", "The remaining notes are on the crystal's structure and ground state.", "In r²SCAN+rVV10, a gap as narrow as this crystal's is often half the real one, or less."]}, "run_times": {"this_property": ["Drawing of randomly displaced supercells: 1 s on 4 vCPUs (Intel Xeon).", "r²SCAN+rVV10 single point, 190 runs: from 7 s (21 atoms, 2×2×2 k-mesh) to 2.1 min (35 atoms, 2×2×2 k-mesh) on 4 vCPUs, summing to 85 min.", "r²SCAN+rVV10 single point, 19 runs: from 6 s (28 atoms, 2×2×2 k-mesh) to 28 s (35 atoms, 24 k-points) on 16 vCPUs (AMD EPYC), summing to 3.5 min.", "r²SCAN+rVV10 single point (35 atoms, 24 k-points): 4 s on one H100 GPU.", "r²SCAN DFPT permittivity and Born charges with their ground state (7 atoms, 135 k-points, 525-point k-mesh for the density and further k-points of its own for the field's response): 71 s on 16 vCPUs (AMD EPYC).", "phono3py and FourPhonon, phonon Boltzmann transport with three-phonon scattering and randomly sampled four-phonon processes, after a fit of force constants to given forces (7 atoms, 1,530 three-phonon q-points): 5.0 min on 16 vCPUs (Intel Xeon).", "Together these used 8.2 vCPU-hours and 4 s of an H100."]}}